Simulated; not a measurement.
{"formula": "BaErFe4O7", "space_group": "C2", "property": "band gap and magnetic moments under pressure", "method": {"name": "r²SCAN+U (U = 2.5 eV on Fe), from cells of slightly less and more volume with the shape and atoms relaxed, at 0 K", "program": "our DFT code", "known_error": "In our tests of r²SCAN on nine mostly stiff crystals without moments, the gap's dE/d ln V was on average 1.0 eV from the measured one and its dE/dP 7 meV per GPa, though a soft crystal's error per GPa can be many times that, and those tests say nothing of a magnet's slopes; none of those tests used our PAW files with 4f in the core."}, "notes": ["With 4f held in the core, the band edges are those of the other electrons, and the real crystal may have a 4f level between them.", "The remaining notes are on the crystal's structure and ground state.", "Er is calculated as trivalent, with its 4f electrons held in the core, so their moment and levels are left out. Its PAW file is pslibrary's, regenerated with an added f projector that was set by agreement with VASP.", "In our tests on oxides, the gap in r²SCAN with a U missed measured ones by 0.5 eV on average, and was about as often too wide as too narrow.", "r²SCAN+U can choose the wrong magnetic order, or give one to a crystal that really has none.", "With a U, an order of the d orbitals can distort a crystal far more than it really does."], "caution": "Some of these results are doubtful; see the notes after them.", "structure": {"cell": {"a": 8.521, "b": 9.357, "c": 6.022, "beta": 132.42}, "sites": [["Ba", "2a", 0, 0, 0], ["Er", "2b", 0, 0.7479, 0.5], ["Fe", "4c", 0.0233, 0.354, 0.7465], ["Fe", "4c", 0.2452, 0.6123, 0.2606], ["O", "2a", 0, 0.4788, 0], ["O", "2b", 0, 0.5038, 0.5], ["O", "2b", 0, 0.9839, 0.5], ["O", "4c", 0.2001, 0.2235, 0.4104], ["O", "4c", 0.2004, 0.7703, 0.9988]], "relaxed_in": "r²SCAN+U (U = 2.5 eV on Fe)", "starting_structure": "a calculated one from the Materials Project"}, "values": {"gap_slope_with_pressure_meV_per_GPa": 9.3, "gap_slope_with_log_volume_eV": -1.13, "least_direct_gap_slope_with_log_volume_eV": -1.52, "log_moment_slope_with_log_volume": 0.1, "hydrostatic_bulk_modulus_GPa": 122}, "ground_state": {"method": "r²SCAN+U", "program": "our DFT code", "energy_above_hull_meV_per_atom": 47, "band_gap_eV": 1.23, "magnetic_order_without_4f_moments": "antiferromagnetic"}, "notes_on_the_results": {"notes": ["With 2% less and more volume (steps of 0.02 in ln V), and the shape and atoms relaxed, in the same magnetic order, the pressure changes by +2.55 and −2.35 GPa, which is a bulk modulus of 122 GPa. Each 1% of volume changes a by 0.47%, b by 0.15% and c by 0.49%, and the angles too.", "The r²SCAN+U gap changes by +21 meV when squeezed and by −24 meV when stretched, so dE/d ln V is −1.13 eV and dE/dP is 9.3 meV per GPa.", "The least direct gap changes by +29 meV when squeezed and by −32 meV when stretched, so its dE/d ln V is −1.52 eV and its dE/dP is 12.4 meV per GPa.", "The integral of the spin density's size, which is 1.25 μB per atom, changes by −0.21% when squeezed and by +0.20% when stretched, so d ln m/d ln V is 0.10.", "Its elastic constants didn't settle whether the structure is mechanically stable, and these results are for it with its symmetry kept.", "The remaining notes are on the crystal's structure and ground state.", "The crystal's relaxation began in space group I-4 with 13 atoms in the primitive cell, and didn't keep that symmetry.", "The lowest calculated mixture of competing phases rests on the fitted energy of Fe, with which that metal's compounds are usually off by 0.1 eV for each of its atoms, and seldom by over 0.3. Alloys and other metal-rich compounds of Fe are left out in r²SCAN+U, and one of them might lower the mixture."]}, "run_times": {"this_property": ["Our DFT code, r²SCAN+U relaxation in a fixed cell, 7 runs (26 atoms, 108 k-points, spin-polarised): from 59 s (2 steps) to 3.4 min (6 steps) on 16 vCPUs, summing to 14 min.", "Our DFT code, r²SCAN+U single point with band energies, 3 runs (26 atoms, 108 k-points, spin-polarised): from 35 s (bands at 55 k-points) to 72 s (bands at 58 k-points) on 16 vCPUs (AMD EPYC), summing to 2.9 min.", "Together these used 4.5 vCPU-hours."]}}